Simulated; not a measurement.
{"formula": "Sr2AuIn2", "space_group": "C2/m", "property": "Bader charges", "method": {"name": "r²SCAN, with Bader's analysis of the density", "program": "our DFT code", "known_error": "In our tests on over 100 crystals, our DFT code's and VASP's mean charges of an element differed by 0.01 e in the median, and by about 0.3 e at most, in perchlorates, where our DFT code's match a calculation with all the electrons."}, "notes": ["Sites are numbered by element in the order of the structure's list, and are given only where an element's atoms differ by 0.05 e or more.", "A Bader charge is not an oxidation state: in a salt it's usually smaller, and in an alloy it also counts how the atoms share the space.", "Our own script averages the atoms' charges, and gives any maximum of the density on a bond between two like atoms of a non-metal or metalloid to those atoms.", "Electrons between the atoms, as in an electride, count as an atom's unless the density has a maximum there.", "The values leave out spin–orbit coupling."], "values": {"mean_charges_e": {"Sr": 1.34, "Au": -1.37, "In": -0.66}, "charges_of_unlike_sites_e": {"In1": -0.18, "In2": -1.13}, "mean_basin_volumes_Å3": {"Sr": 22.0, "Au": 34.0, "In": 36.7}}, "structure": {"cell": {"a": 11.538, "b": 4.882, "c": 12.043, "beta": 116.8}, "sites": [["Sr", "4i", 0.0071, 0, 0.3332], ["Sr", "4i", 0.1937, 0, 0.1174], ["Au", "4i", 0.2795, 0, 0.6598], ["In", "4i", 0.3439, 0, 0.4431], ["In", "4i", 0.4861, 0, 0.1149]], "relaxed_in": "r²SCAN", "starting_structure": "a calculated one from the Alexandria database"}, "ground_state": {"method": "r²SCAN", "program": "our DFT code", "energy_above_hull_meV_per_atom": 68, "magnetic_order": "none"}, "run_times": {"this_property": ["Our DFT code, r²SCAN single point with Bader charges (10 atoms, 300 k-points): 15 s on 16 vCPUs (AMD EPYC)."]}}